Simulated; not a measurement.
{"film": "amorphous Ga₂O₃", "defect": "an oxygen vacancy", "method": "Plane-wave PAW DFT in VASP 6.6.1, with the potentials In_d, Ga_d_GW, Zn, O and H, at 450 eV, in a periodic amorphous cell of about 72 metal atoms, made self-consistent at the one k-point (¼, ¼, ¼). Each run begins with a rough one in PBEsol, which in a charged cell gives a BRMIX warning, as it starts from neutral atoms. Every run is a single point at a structure that r²SCAN relaxed in our DFT code, in a cell that a learned potential had quenched. A defect's structure is a minimum from a search about one site. It needn't be the lowest there, nor its charge the stable one. The cell has one defect for about 100 O, and a uniform background cancels any charge. Its O are matched to the perfect film's by the least movement, which also names any vacant site, and a distance from the defect is from the nearest of that site and its H. r²SCAN and LAK are meta-GGAs, and HSE06 is a screened hybrid. A shift is a core electron's binding energy, as XPS sees it, less its element's mean in the perfect cell. An initial-state shift has no hole, and is that of the depth of r²SCAN's 1s level, for the metals too. A shift with the hole comes from the cost in total energy of taking an electron from one atom's O 1s, In 3d, Ga 2p or Zn 2p shell and out of the cell, while the valence electrons relax, without spin, and the atoms and the other core electrons are held. That cost less the 1s level's depth is set against its mean over eight O, or two atoms of that metal, drawn at random from the perfect cell, and the difference is added to the initial-state shift. A defect's cell is aligned with the perfect one on the levels of the half of the atoms that lie furthest from the defect. The atoms described are any hydroxyl's O, the nearest metal to any H on metal and, where electrons are trapped, the nearby metal or pair of metals whose spheres gain most s electrons in r²SCAN. Beside an H, those must also match the metals that hold the electrons in our DFT code. If that leaves no O or no metal, the most changed one is added, which is that within 4 Å whose 1s level the defect moves most, up or down. In, Ga and Zn count as bonded to O within 2.65, 2.35 and 2.5 Å, and to H within 2.45, 2.2 and 2.25, and H to O within 1.3.", "film's_making": "The film is modelled by 8 cubic, periodic and stoichiometric cells of 180 atoms, with no surface and no hydrogen of their own. A learned potential cooled each from a melt, at 10 K/ps from 1,900 to 700 K, at no pressure. r²SCAN relaxed the cells to zero pressure, though a cube keeps a shear stress of about 1 GPa, and aged them: it put a vacancy (neutral, and +2) or a proton at each O, or a hydride beside each metal atom, relaxed, undid that and relaxed again, and kept any form that was over 0.04 eV lower with no O–O or metal–metal bond. A wider search can still find lower ones. A sputtered or ALD film isn't made so, and its structure may differ.", "known_errors": "An initial-state shift can have the wrong sign beside a defect: in our first 450 or so defects, r²SCAN's hole added 0.4 to 1.0 eV at a hydroxyl, and took 0.3 to 1.0 eV from a metal with trapped electrons, 0.2 ± 0.1 from a hydride's metal and 0.1 ± 0.2 from an O beside a vacancy. Beside a charged defect that was alone, with no free carriers, the shifts would be roughly 0.2 eV higher for each positive charge and lower for each negative one, which can be 100% of them, and that isn't added. The few drawn atoms leave the zero of the shifts with a hole unsure by about 0.04 eV, or 8% of a shift of 0.5 eV. In five defects' cells, a cutoff of 600 eV or four k-points moved r²SCAN's shifts by at most 0.01 eV, or 2% of their mean size. Between gases, such shifts were within about 5% of those of PySCF with all electrons, though each metal had only two or three gases. No larger cell was tried, and no second code has repeated a film.", "lab_check": "Against hydroxyls' measured O 1s shifts in eight crystalline hydroxides and oxyhydroxides, r²SCAN's were 14% (0.16 eV) off on average, mostly too small, which passes our bar of 25%. LAK's and HSE06's were 12% off. In amorphous InGaZnO₄, ZnGa₂O₄ and ZnAl₂O₄, seven separations of O 1s from a metal's line, less the same in that metal's own oxide, were 92% (0.23 eV) off in r²SCAN, which misses that bar, though the sources themselves scatter by 0.1 to 0.3 eV. The shifts of metal–metal bonds in GaSe and InSe had the right sign and were 33% too small, but are too few for a test. No shift at a vacancy or a hydride was checked.", "series": "XPS shifts: oxygen vacancies in amorphous Ga₂O₃", "cell": {"name": "cell 3, site 104", "atoms_with_no_defect": "Ga72 O108", "side_Å": 12.74, "film's_density_g/cm³": 5.26}, "charge": "+2", "metals_about_the_vacant_site_in_the_perfect_film": "Ga3", "atoms_within_4_Å_of_the_defect_or_described_below,_by_their_numbers_in_this_cell,_xyz_in_Å": "the vacant site: 0.00 0.00 0.00; O 118: -1.48 0.69 -0.31; Ga 22: -0.57 -0.61 -1.46; O 85: 0.98 -1.21 -0.65; Ga 7: 1.65 -0.59 0.91; Ga 6: -0.86 1.25 1.30; O 171: 0.61 0.32 2.16; O 80: 0.64 2.40 0.53; O 158: 0.01 1.26 -2.45; O 175: -2.00 -0.24 2.10; Ga 39: 0.52 2.67 -1.33; O 166: -1.29 -2.56 -1.35; O 116: 3.16 0.29 0.34; O 90: -2.24 -0.34 -2.36; O 87: 0.41 -1.09 -3.20; Ga 17: -3.34 0.24 -0.91; O 73: -0.55 -3.09 1.51; Ga 24: -1.42 -1.89 2.61; O 176: 2.36 -2.10 1.70; Ga 16: 1.91 -2.00 -2.43; Ga 61: 3.36 1.04 -1.35; O 178: -1.96 2.63 1.99; O 104: 2.82 -0.20 -2.63; O 120: 2.40 2.61 -1.75; O 130: -3.59 -1.61 -0.45", "about_this_form": ["The film doesn't go back once this defect is undone, so its changes include a lasting rearrangement."], "atoms": [{"line": "O 1s of atom 178", "is": "the most changed O within 4 Å", "neighbours_(and_how_many_O_each_metal_has)": "Ga at 1.89 Å (5 O), Ga at 1.90 Å (4 O), Ga at 1.93 Å (4 O)", "from_the_defect_Å": 3.84, "in_the_perfect_film": "Ga at 1.83 Å (4 O), Ga at 1.91 Å (5 O), Ga at 1.94 Å (5 O)", "moved_from_there_Å": 0.08, "initial-state_shift_in_r²SCAN_eV": 0.67, "of_which_the_change_from_the_perfect_film_eV": 0.86, "shift_with_the_hole_eV": {"r²SCAN": 0.57, "LAK": 0.6, "HSE06": 0.6}}, {"line": "Ga 2p of atom 6", "is": "the most changed metal within 4 Å", "neighbours": "O at 1.82, 1.89, 1.95, 2.04 and 2.04 Å; nearest metal Ga at 3.11 Å", "from_the_defect_Å": 2.0, "in_the_perfect_film": "O at 1.88, 1.92, 1.94, 2.01 and 2.01 Å; nearest metal Ga at 2.96 Å", "moved_from_there_Å": 0.37, "initial-state_shift_in_r²SCAN_eV": 0.23, "of_which_the_change_from_the_perfect_film_eV": 0.32, "shift_with_the_hole_eV": {"r²SCAN": 0.18, "LAK": 0.22, "HSE06": 0.2}}], "other_atoms_within_4_Å": {"columns": "the atom (and its neighbours), its distance from the defect in Å, its initial-state shift in r²SCAN, and the change in that from the perfect film, in eV", "rows": ["O 118 (Ga3) 1.67 -0.25 0.27", "Ga 22 (6 O, was 5 O) 1.68 0.00 0.00", "O 85 (Ga3, was Ga4) 1.69 0.14 0.29", "Ga 7 (4 O, was 5 O) 1.97 0.34 0.26", "O 171 (Ga3) 2.27 1.01 0.44", "O 80 (Ga3) 2.54 0.07 -0.02", "O 158 (Ga4, was Ga3) 2.76 0.02 0.18", "O 175 (Ga3) 2.91 0.20 0.15", "Ga 39 (4 O) 3.03 0.38 -0.08", "O 166 (Ga3) 3.17 -0.19 -0.32", "O 116 (Ga3) 3.19 0.50 -0.04", "O 90 (Ga4) 3.27 0.01 -0.03", "O 87 (Ga4) 3.41 0.18 -0.12", "Ga 17 (5 O) 3.47 -0.01 0.17", "O 73 (Ga3) 3.49 0.89 0.49", "Ga 24 (4 O) 3.53 0.71 0.05", "O 176 (Ga3) 3.58 0.67 0.72", "Ga 16 (6 O, was 5 O) 3.68 0.01 0.21", "Ga 61 (4 O) 3.77 0.17 0.05", "O 104 (Ga4, was Ga3) 3.86 0.03 0.20", "O 120 (Ga3) 3.96 0.19 0.04", "O 130 (Ga3) 3.96 -0.27 0.17"]}, "initial-state_shifts_in_r²SCAN_of_the_cell's_107_O": {"mean_change_from_the_perfect_film_of_the_16_within_4_Å_eV": 0.21, "greatest_eV": {"here": 1.01, "at_the_same_sites_in_the_perfect_film": 0.91}, "number_over_+0.8_eV": {"here": 2, "at_the_same_sites_in_the_perfect_film": 1}}, "rough_addition_to_the_shifts_beside_the_defect_if_it_were_alone,_with_no_background_or_free_carriers,_as_a_point_charge_in_the_film's_calculated_static_permittivity_eV": 0.47, "mean_seconds_for_one_hole_on_16_vCPUs,_with_the_last_two_starting_from_r²SCAN's_orbitals": {"the start in PBEsol": 330, "r²SCAN": 365, "LAK": 340, "HSE06": 2910}, "run_times": ["r²SCAN ground state, with core levels and field gradients, in VASP, 2 runs (179 to 180 atoms): 475 to 598 s each on 16 vCPUs (AMD EPYC, Intel Xeon).", "single points with a core hole in r²SCAN, then LAK, then HSE06, in VASP, 2 runs (179 atoms): 3,683 to 4,209 s each on 16 vCPUs (AMD EPYC, Intel Xeon).", "LAK ground state, with core levels and field gradients, in VASP (179 atoms): 774 s on 16 vCPUs (AMD EPYC).", "HSE06 ground state, with core levels and field gradients, in VASP (179 atoms): 3,140 s on 16 vCPUs (AMD EPYC)."]}